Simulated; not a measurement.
{"formula": "Pb2(VO)3(SeO3)5", "space_group": "Pnma", "property": "relaxed structure and ground state", "method": {"name": "revPBE+D3", "program": "dft", "in_general": "The crystal is relaxed with density functional theory in a plane-wave PAW code, using revPBE+D3, with spin. That is revPBE, a GGA functional, with the D3(BJ) correction for dispersion forces. DFT starts from a learned potential's guess (PET-MAD or PET-OMat) where that lies near the starting structure, and from the starting structure too where the guess goes far. A few collinear magnetic orders are tried wherever a moment survives, and the relaxation keeps the starting symmetry unless such an order lowers it. All this is at 0 K, for perfectly ordered crystals, without zero-point energy, spin–orbit coupling or a Hubbard U.", "caveats": ["Spin–orbit coupling, which is left out, may narrow or close this gap. In our tests on 186 insulators with lead, pooled over methods from PBE and r²SCAN to hybrids and G₀W₀, it took 0.3 eV off the gap in the median, and up to 1.4."]}, "caution": "Some of these results are doubtful; see the notes after them.", "structure": {"cell": {"a": 16.894, "b": 10.848, "c": 9.069}, "sites": [["Pb", "4c", 0.1929, 0.25, 0.1234], ["Pb", "4c", 0.2799, 0.25, 0.6455], ["V", "4c", 0.4743, 0.25, 0.5164], ["V", "8d", 0.1534, 0.5073, 0.4739], ["Se", "4c", 0.0571, 0.25, 0.599], ["Se", "8d", 0.0431, 0.0162, 0.1813], ["Se", "8d", 0.1857, 0.519, 0.83], ["O", "4c", 0.0351, 0.25, 0.7789], ["O", "4c", 0.4278, 0.25, 0.3601], ["O", "8d", 0.0554, 0.1153, 0.0305], ["O", "8d", 0.0809, 0.6035, 0.4671], ["O", "8d", 0.0927, 0.613, 0.1139], ["O", "8d", 0.1156, 0.0848, 0.2883], ["O", "8d", 0.1267, 0.1285, 0.6058], ["O", "8d", 0.2137, 0.5628, 0.651], ["O", "8d", 0.2439, 0.6233, 0.92], ["O", "8d", 0.2479, 0.603, 0.3671]], "relaxed_in": "revPBE+D3", "starting_structure": "a measured one from the Crystallography Open Database", "before_relaxation": {"space_group": "Pnma", "cell": {"a": 17.013, "b": 10.71, "c": 9.059}, "sites": [["Pb", "4c", 0.1918, 0.25, 0.1327], ["Pb", "4c", 0.2823, 0.25, 0.644], ["V", "4c", 0.4787, 0.25, 0.5202], ["V", "8d", 0.1573, 0.5075, 0.4729], ["Se", "4c", 0.0622, 0.25, 0.6052], ["Se", "8d", 0.0455, 0.0188, 0.1835], ["Se", "8d", 0.1869, 0.519, 0.8268], ["O", "4c", 0.0421, 0.25, 0.7823], ["O", "4c", 0.4294, 0.25, 0.3704], ["O", "8d", 0.058, 0.1164, 0.0352], ["O", "8d", 0.0869, 0.605, 0.4687], ["O", "8d", 0.0887, 0.6137, 0.1181], ["O", "8d", 0.1191, 0.0821, 0.2867], ["O", "8d", 0.1292, 0.1309, 0.6037], ["O", "8d", 0.2156, 0.5633, 0.6531], ["O", "8d", 0.2422, 0.6227, 0.9207], ["O", "8d", 0.2488, 0.6019, 0.3646]]}}, "values": {"volume_Å3_per_atom": 14.84, "density_g_per_cm3": 5.0, "formation_energy_eV_per_atom": -1.269, "band_gap_eV": 1.21, "least_direct_gap_eV": 1.21, "magnetic_order": "antiferromagnetic", "net_spin_moment_μB_per_formula_unit": 0.0, "largest_atomic_spin_moment_μB": 0.66}, "measured": ["The calculation began from the structure of COD 4315914 (Li et al., Inorganic Chemistry, 2010, doi:10.1021/ic100462r)."], "notes_on_the_results": {"notes": ["Relaxed Pb₂(VO)₃(SeO₃)₅: space group Pnma, 112 atoms in the primitive cell, 14.84 Å³ per atom, 5.00 g/cm³", "Neighbours: Pb1 has 8 O at 2.58 to 2.99 Å [2 more O at 3.20 Å]. Pb2 has 8 O at 2.50 to 2.93 Å. V1 and V2 have 6 O (1 at 1.61 to 1.62 and 5 at 1.95 to 2.29 Å) [VO₆ octahedron, uneven bonds, angles 69 to 110°]. Se1, Se2 and Se3 have 3 O at 1.67 to 1.77 Å [SeO₃ trigonal pyramid]. O1 has 1 Se at 1.67 Å and 1 V at 2.12 Å (Se–O–V 164°). O2 and O4 have 1 V at 1.61 to 1.62 Å. O3, O5, O6 and O7 have 1 Se at 1.73 to 1.77 Å, 1 V at 1.95 to 2.07 Å (Se–O–V 118 to 134°) and 1 Pb at 2.63 to 2.93 Å. O8 has 1 Se at 1.76 Å, 1 V at 1.99 Å (Se–O–V 122°) and 1 Pb at 2.58 Å. O9 has 1 Se at 1.71 Å, 1 V at 2.29 Å and 1 Pb at 2.50 Å. O10 has 1 Se at 1.77 Å, 1 V at 2.14 Å (Se–O–V 101°) and 2 Pb at 2.61 and 2.99 Å. The shortest Pb–V distance is 3.49 Å.", "Formation energy: −1.269 eV per atom, from fcc Pb (space group Fm-3m), bcc V (space group Im-3m), trigonal Se (space group P3_121) and O₂ molecules.", "Magnetism: antiferromagnetic, with no net moment. Spins are opposed in all of the V2–V2 pairs at 5.21 Å and in all at 5.26 Å. The moments within atomic spheres, whose radii are about 0.4 of each atom's shortest bond and so grow with it, are V1 ±0.66, V2 ±0.65, O2 ±0.08, O4 ±0.08 μB. A doubled cell would be over our limit of 160 atoms, so spins that are one cell apart were parallel in every start.", "This is the lowest state found from 46 collinear starts. On the structure relaxed from parallel spins, rougher runs with fewer k-points give the states these energies in meV per V, by the share of V2–V2 pairs that are opposed: this order (all at 5.21 Å, all at 5.26 Å and all at 5.59 Å), −2.1; all at 5.21 Å, none at 5.26 Å and 2/3 at 5.59 Å, −1.9; none at 5.21 Å, all at 5.26 Å and all at 5.59 Å, −1.9; all at 5.21 Å, half at 5.26 Å and half at 5.59 Å, −1.8; parallel, 0. With each relaxed and with the full k-points, this state lies 2.2 meV per V below parallel spins. The list leaves out further states, from −1.8 up.", "Band gap (revPBE+D3): 1.21 eV, direct, at Γ. The valence bands are as high at the zone-boundary point k = (0, 0.5, 0.5), to within 0.01 eV. Spin–orbit coupling, which is left out, may narrow or close this gap. In our tests on 186 insulators with lead, pooled over methods from PBE and r²SCAN to hybrids and G₀W₀, it took 0.3 eV off the gap in the median, and up to 1.4. Here k is in the reciprocal axes of the conventional cell."], "on_the_method": {"caveats": ["D3's coefficients change steeply with this crystal's size, which may have given it a false cell, energy, modulus or magnetic order."]}}, "run_times": {"this_calculation": ["The learned potential PET-OMat, first guess at the structure, which DFT may not use (112 atoms): 21 s on 4 vCPUs (AMD EPYC).", "revPBE+D3 single point, 46 runs (112 atoms, spin-polarised): from 20 s (4 k-points, light settings) to 2.4 min (8 k-points) on 16 vCPUs, summing to 50 min.", "revPBE+D3 single point (112 atoms, 4 k-points, light settings): 60 s on 4 vCPUs (Intel Xeon).", "revPBE+D3 relaxation, 6 runs (112 atoms, spin-polarised): from 3.1 min (24 k-points, 3 steps) to 19 min (8 k-points, 7 steps) on 16 vCPUs (Intel Xeon), summing to 54 min.", "revPBE+D3 single point with band energies, 2 runs (112 atoms, 24 k-points, spin-polarised): 8.1 min (bands at 21 k-points) and 10 min (bands at 38 k-points) on 16 vCPUs.", "s-dftd3, D3 dispersion energies at several volumes (112 atoms): 1 s on 4 vCPUs (AMD EPYC).", "Together these used 33 vCPU-hours."]}}